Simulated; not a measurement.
{"material": "amorphous Si₇₀Al₁₅Sr₁₅ oxide", "nominal_atomic_percent": {"Al": 5.41, "O": 63.96, "Si": 25.23, "Sr": 5.41}, "how_its_cells_were_made": "The learned potential PET-MAD-S 1.6 cooled 6 melts of about 99 atoms (starting temperature 3900 to 4500 K) at 85 to 99 K/ps, with its pressure corrected to DFT's, to 45% of their starting temperature, and then to 300 K in a few ps. VASP, in r²SCAN+rVV10 without spin, then relaxed each glass's atoms and volume at 0 K. Springs kept the hot anions from pairing. So fast a quench leaves more disorder than a real glass has, and the composition may really crystallise or unmix.", "cell": "Number 2 of 6. One cell's values scatter about the glass's.", "atoms_in_the_cell": {"Al": 4, "O": 62, "Si": 25, "Sr": 6}, "structure": {"method": "A learned potential's quench, last relaxed in r²SCAN+rVV10 by our DFT code.", "cubic_cell_side_angstrom": 11.29, "positions_angstrom": {"Al": [[7.43, 8.03, 6.59], [5.53, 3.82, 7.02], [0.32, 11.06, 2.36], [0.42, 8.49, 7.84]], "O": [[8.23, 10.63, 4.2], [0.23, 3.46, 10.0], [1.47, 1.45, 10.93], [9.14, 0.7, 6.29], [6.19, 5.95, 10.71], [0.46, 7.33, 2.22], [1.26, 0.95, 3.22], [6.25, 4.91, 5.86], [3.6, 0.71, 1.07], [7.46, 0.46, 8.76], [4.0, 3.41, 6.28], [10.12, 5.33, 5.71], [1.25, 10.54, 0.94], [7.41, 1.26, 2.73], [8.34, 9.48, 6.54], [8.08, 5.37, 1.17], [10.7, 4.54, 1.05], [1.09, 1.36, 8.33], [1.86, 4.82, 0.53], [4.17, 4.33, 10.76], [7.33, 7.89, 0.81], [10.22, 7.88, 8.47], [0.19, 6.1, 10.27], [8.23, 2.72, 4.87], [6.31, 3.55, 3.07], [10.23, 1.18, 9.8], [8.77, 6.59, 10.37], [9.87, 3.1, 7.02], [2.93, 10.7, 10.13], [9.39, 5.24, 8.28], [7.98, 6.77, 5.08], [4.02, 5.86, 1.58], [4.93, 0.01, 8.38], [1.57, 8.35, 9.14], [6.26, 2.3, 7.48], [6.55, 3.29, 10.64], [6.55, 0.03, 6.25], [0.61, 4.99, 7.53], [3.67, 4.56, 3.74], [8.94, 3.22, 2.41], [9.68, 5.54, 3.23], [10.4, 7.63, 4.53], [4.09, 8.73, 8.81], [2.92, 6.35, 8.05], [1.14, 7.52, 6.56], [2.27, 5.36, 5.64], [1.34, 0.58, 5.8], [0.35, 9.64, 3.45], [1.9, 3.0, 4.69], [5.56, 4.68, 8.52], [3.19, 6.87, 10.61], [0.15, 10.21, 7.54], [5.87, 7.63, 5.94], [5.69, 6.34, 3.62], [3.1, 7.13, 3.68], [9.92, 0.22, 2.32], [10.78, 2.17, 4.77], [7.75, 7.27, 8.07], [7.67, 10.31, 1.61], [2.67, 10.54, 7.49], [9.43, 8.53, 2.28], [9.41, 9.3, 11.07]], "Si": [[0.39, 4.74, 10.99], [2.39, 0.21, 0.2], [3.7, 10.34, 8.77], [3.31, 5.5, 0.18], [8.48, 9.03, 1.04], [9.48, 6.32, 4.63], [10.82, 8.29, 3.08], [7.64, 2.78, 3.32], [1.02, 1.64, 4.61], [3.08, 4.01, 5.16], [6.26, 0.71, 7.74], [4.16, 6.05, 3.18], [9.31, 4.67, 1.89], [7.54, 6.46, 0.11], [9.48, 2.17, 5.7], [5.68, 4.51, 10.09], [0.4, 1.82, 9.79], [6.31, 6.3, 5.11], [2.99, 7.56, 9.15], [8.03, 10.87, 5.77], [1.73, 6.05, 6.98], [8.39, 11.26, 2.7], [1.27, 0.09, 7.36], [9.08, 6.78, 8.81], [10.37, 4.66, 7.16]], "Sr": [[5.29, 2.3, 1.25], [1.16, 5.26, 3.0], [8.35, 2.65, 9.23], [9.29, 10.38, 8.96], [0.32, 8.25, 11.26], [2.37, 9.02, 4.8]]}}, "density": {"method": "The volume that VASP's r²SCAN+rVV10 gave after the learned potential's quench.", "known_error": "It was 4% from the measured density (root mean square) in 45 oxide glasses and dense films.", "g_per_cm3": 2.69}, "thermal_conductivity": {"method": "Calculated by the harmonic theory of Allen and Feldman, in r²SCAN+rVV10 without spin, by our plane-wave PAW DFT code. That relaxed the cell's atoms again at its volume, to 0.003 eV/Å, and found its force constants by perturbation theory, at 500 eV and Γ. They were interpolated to 4×4×4 wavevectors, with the long-ranged forces of the Born charges. A mode's diffusivity sums its couplings to the others by the heat flux, and we gave that sum's delta function a Gaussian's standard deviation of 1.4 meV, which is four spacings of the lower half of the modes. The modes have Bose–Einstein statistics, and the structure is frozen at every temperature. Anharmonicity, the long free paths of sound waves, any electrons' heat and a film's interfaces are left out.", "known_error": "It usually reads low, and it failed its check on films. For about 55 bulk oxide glasses at room temperature, it gave a median 0.8 of the measured value, and 0.65 to 1.1 for eight in ten. About a quarter of those were measured as diffusivities, which we multiplied by our own heat capacities. For 19 oxide and nitride films the median was 0.8 too, but that range was 0.5 to 1.6, and it predicted the changes between one laboratory's films no better than assuming none. In–Zn and In–Ga–Zn oxides read 0.45 to 0.75, and no oxide of Hf or Zr could be checked. Other temperatures are nearly unchecked, and the cold values can be much lower still, as Si₃N₄'s was at 100 K.", "at_300_k_w_per_m_k": 0.815, "along_x_y_and_z_at_300_k_w_per_m_k": [0.724, 0.893, 0.828], "by_temperature_w_per_m_k": {"100 K": 0.418, "150 K": 0.569, "200 K": 0.676, "250 K": 0.755, "300 K": 0.815, "400 K": 0.898, "500 K": 0.951, "600 K": 0.985}}, "dielectric_response": {"method": "Perturbation theory in r²SCAN+rVV10 by our DFT code, on a shifted 2×2×2 mesh, with the ions' part from the harmonic modes at Γ. One soft mode can dominate that part in a cell.", "known_error": "These weren't themselves checked against measurements. In 356 oxide cells both constants were a median 2% above those of a method in VASP, whose static constant erred by about 25% against measured oxides. That one was 1.6 to 1.8 times too high for five of nine films with much La or Zr, and only 0.4 to 0.6 of the four highest measured constants, those of Nb₂O₅, SrTa₂O₆, LaLuO₃ and a bismuth borate.", "electronic_dielectric_constant": 2.33, "static_dielectric_constant": 5.62, "mean_born_charges_e": {"Al": 2.63, "O": -1.67, "Si": 3.16, "Sr": 2.38}}, "run_times": ["r²SCAN+rVV10 relaxation, perturbation theory with a field and Allen–Feldman sums in our DFT code (97 atoms): 476 s on 16 vCPUs (AMD EPYC)."]}